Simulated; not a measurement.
{"formula": "C4H10Cl4MoO2", "space_group": "Cc", "property": "effective masses", "method": {"name": "r²SCAN+rVV10 without spin–orbit coupling or phonons, as the bare bands' conductivity masses, averaged over each edge's carriers at 300 K", "program": "The DFT code and BoltzTraP2 26.3.1"}, "notes": ["A carrier's mass is the harmonic mean over directions.", "The distance to the next band is the least at one k-point, among the states within 0.1 eV of the edge.", "A density-of-states mass is that of one band with both spins which would hold as many carriers.", "The moments are held in their order, which a real crystal may have lost at 300 K. Another order, even of nearly the same energy, can halve or double a heavy mass.", "Values are capped at 50 mₑ. A heavier mass is only rough, and the interpolation's noise can make it far too light.", "Coordinates of k are in the reciprocal axes of the conventional cell.", "The remaining notes are on the crystal's structure and ground state.", "Without a U, the gap in r²SCAN+rVV10 of a compound with moments on an open d shell can be several times too narrow.", "r²SCAN+rVV10 can choose the wrong magnetic order, or give one to a crystal that really has none."], "caution": "Some of these results are doubtful; see the notes after them.", "structure": {"cell": {"a": 8.065, "b": 11.205, "c": 11.474, "beta": 89.53}, "sites": [["Mo", "4a", 0.0022, 0.2289, 0.002], ["H", "4a", 0.0103, 0.3126, 0.4976], ["H", "4a", 0.0831, 0.1154, 0.3995], ["H", "4a", 0.1088, 0.2078, 0.5918], ["H", "4a", 0.1075, 0.467, 0.623], ["H", "4a", 0.177, 0.2411, 0.3292], ["H", "4a", 0.2119, 0.3591, 0.713], ["H", "4a", 0.2841, 0.0174, 0.8444], ["H", "4a", 0.3246, 0.48, 0.6479], ["H", "4a", 0.3897, 0.0941, 0.2604], ["H", "4a", 0.4984, 0.0147, 0.3717], ["C", "4a", 0.1243, 0.2629, 0.5137], ["C", "4a", 0.1707, 0.1889, 0.4096], ["C", "4a", 0.2223, 0.4181, 0.6376], ["C", "4a", 0.3796, 0.0513, 0.3455], ["O", "4a", 0.257, 0.3476, 0.5346], ["O", "4a", 0.3331, 0.1392, 0.4316], ["Cl", "4a", 0.1508, 0.0725, 0.081], ["Cl", "4a", 0.238, 0.3389, 0.959], ["Cl", "4a", 0.4485, 0.1752, 0.6797], ["Cl", "4a", 0.4791, 0.3584, 0.3172]], "relaxed_in": "r²SCAN+rVV10", "starting_structure": "a measured one from the Crystallography Open Database"}, "values": {"electron_mass_mₑ": "over 50", "electron_masses_by_direction_mₑ": {"along c": 24, "along b": "over 50", "normal to the bc plane": "over 50"}, "electron_density_of_states_mass_mₑ": 14, "effective_density_of_conduction_states_at_300_K_per_cm3": 1.3e+21, "conduction_bottom_at": "Γ", "distance_to_the_next_conduction_band_of_its_spin_eV": 0.0, "distance_to_the_conduction_bottom_of_the_other_spin_eV": 0.87, "hole_mass_mₑ": 42, "hole_masses_by_direction_mₑ": {"at 6° from a": 21, "at 6° from the normal to the ab plane": "over 50", "along b": "over 50"}, "hole_density_of_states_mass_mₑ": 12, "effective_density_of_valence_states_at_300_K_per_cm3": 1e+21, "valence_top_at": "zone-boundary point k = (0.5, 0.5, 0.5)", "distance_to_the_next_valence_band_of_its_spin_eV": 0.0, "distance_to_the_valence_top_of_the_other_spin_eV": 1.85}, "ground_state": {"method": "r²SCAN+rVV10", "program": "dft", "energy_above_hull_meV_per_atom": 146, "magnetic_order": "ferromagnetic", "kind_of_order_is_decided_in_this_method": false}, "notes_on_the_results": {"notes": ["Electrons, whose edge lies at Γ: 24.3 mₑ along c, 290 along b and 310 normal to the bc plane, with a harmonic mean of 63. Their density-of-states mass, that of one band with both spins which would hold as many carriers as all their valleys do, is 13.6 mₑ. At the edge's own wavevector, the next band of its spin lies 0.06 eV higher. Among the states within 0.1 eV of the edge, that vertical distance falls to zero. The other spin's edge lies about 0.87 eV higher.", "Holes, whose edge lies at the zone-boundary point k = (0.5, 0.5, 0.5): 21.1 mₑ at 6° from a, 62 at 6° from the normal to the ab plane and 120 along b, with a harmonic mean of 41.8. Their density-of-states mass, that of one band with both spins which would hold as many carriers as all their valleys do, is 11.9 mₑ. At the edge's own wavevector, the next band of its spin lies 0.08 eV lower. Among the states within 0.1 eV of the edge, that vertical distance falls to zero. The other spin's edge lies about 1.85 eV lower.", "The gap of these bands, 0.48 eV, is well under HSE06's, 1.71, so their edges may be other states than the real ones, or have other shapes.", "A check of the slopes at some points suggests that the interpolation makes the holes about 10% too heavy.", "The remaining notes are on the crystal's structure and ground state.", "The magnetic order is undecided, since the lowest states are too close to rank with confidence."], "on_the_method": {"known_error": "We have no test on magnets or on crystals of molecules or on bands as narrow as its electrons' and holes', whose masses depend strongly on the functional, and whose real carriers often hop as small polarons."}}, "run_times": {"this_property": ["r²SCAN+rVV10 single point with band energies, 5 runs (42 atoms, 108 k-points, spin-polarised): from 27 s (bands at 2 k-points) to 4.2 min (bands at 320 k-points) on 16 vCPUs, summing to 8.8 min.", "BoltzTraP2, band interpolation and Boltzmann transport (42 atoms, 6 bands, 45 irreducible k-points): 3 s on 4 vCPUs (Intel Xeon).", "Together these used 2.4 vCPU-hours."]}}